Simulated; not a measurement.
{"material": "amorphous Sb₅₈Te₄₂", "family": "infrared chalcogenide glasses", "design": {"base": "Sb", "second": "Te", "second_percent": 42, "third": null, "third_percent": 0, "fourth": null, "fourth_percent": 0}, "nominal_atomic_percent": {"Sb": 58.0, "Te": 42.0}, "method": "One cell of this glass, which learned potentials quenched from the melt and DFT then relaxed. One cell's values scatter about the glass's. The melts were cooled under a load, which was chosen to bring six trial glasses near their measured densities. So fast a quench leaves more disorder than a real glass has, and the composition may really crystallise or unmix. VASP then calculated the cells in r²SCAN+rVV10 at one k-point, without spin. A cell counts as relaxed if no force is over 0.15 eV/Å. A learned potential proposes how the ions follow a strain or a field, and directions in which it slides are pinned. That can leave one cell's modulus a fifth too high. The moduli are Voigt's averages, an upper bound. Neighbours are counted within 0.4 Å of the sum of their covalent radii but not across four-membered rings, and their means are over the atoms. The mean bond length averages each kind of bond's median. The formation energy is from the elements' crystals and molecules, whose runs had their own cutoff and k-meshes, with no correction. The electrons' responses are plain r²SCAN's. The spectrum is of independent electrons on a finer mesh, with the empty bands raised by HSE06's shift. Tauc's line is fitted where α is 100,000 to 400,000 per cm. The index is at 1550 nm, from that spectrum alone. The index leaves out the defects' absorption, below the Tauc gap or under 0.25 eV in r²SCAN. A nearly gapless cell's index can be a fifth from the others'.", "check_against_measurements": {"summary": "Against measurements on chalcogenide films and glasses, this method's mean error, and its root-mean-square error in a change, were: density 3% low and 4% (32 cases, and 1 with no value); Young's modulus 14% low and 20% (32 cases); index 7% high and 11% (18 cases); dielectric constant κ 4% high and 24% (8 cases, and 2 with no value); Tauc gap 22% low and 29% (27 cases). Over amorphous materials of all sorts, they were 1% high and 2% for 50 bond lengths, and 1% high and 13% for 53 coordination numbers. Between like materials the Tauc gap did no better than predicting no change. There were too few cases to judge dielectric constant κ. No formation energy or thermal conductivity was compared.", "properties": {"density": {"bar": "met", "least_change_taken_as_resolved": "10%"}, "Young's modulus": {"bar": "missed, with an error in a change of 20%, against a bar of 13% and 44% for predicting no change", "least_change_taken_as_resolved": "22%"}, "refractive index": {"bar": "missed, with an error in a change of 11%, against a bar of 3.5% and 22% for predicting no change", "least_change_taken_as_resolved": "13%"}, "mean bond length": {"bar": "missed, with an error in a change of 2.7% among films, against a bar of 2% and 22% for predicting no change", "least_change_taken_as_resolved": "4%"}, "mean coordination number": {"bar": "missed, with an error in a change of 13% (15% among films), against a bar of 10% and 69% for predicting no change", "least_change_taken_as_resolved": "17%"}}, "failed": {"Tauc gap, between like materials": "an error in a change of 29%, against a bar of 9% and 24% for predicting no change"}}, "atoms_in_the_cell": {"Sb": 58, "Te": 42}, "density_g_per_cm3": 5.992, "youngs_modulus_gpa": 25.416, "mean_coordination": 2.84, "mean_bond_length_angstrom": 2.91, "formation_energy_ev_per_atom": 0.04, "refractive_index": 5.808, "tauc_gap_ev": 0.475, "bulk_modulus_gpa": 19.241, "shear_modulus_gpa": 9.929, "electronic_dielectric_constant": 26.107, "hse06_gap_between_levels_at_gamma_ev": 0.672, "failures": [], "structure_from_the_learned_potential": {"cubic_cell_side_angstrom": 14.82, "positions_angstrom": {"Sb": [[5.682, 3.427, 4.074], [7.39, 1.213, 13.997], [14.711, 3.154, 8.42], [11.231, 9.111, 5.808], [8.345, 12.568, 7.518], [6.807, 1.464, 7.462], [4.739, 4.314, 0.012], [3.769, 13.961, 12.609], [8.194, 10.038, 6.15], [2.345, 12.682, 10.446], [3.345, 12.522, 0.77], [10.576, 0.846, 4.91], [8.223, 2.864, 5.38], [13.975, 1.878, 2.946], [3.707, 4.83, 10.693], [12.944, 8.034, 14.385], [12.849, 6.934, 8.848], [10.796, 13.963, 10.984], [8.945, 5.412, 6.654], [10.497, 3.251, 1.0], [5.344, 7.264, 11.104], [1.968, 14.696, 7.056], [4.241, 2.56, 6.575], [4.174, 10.158, 6.614], [9.594, 12.126, 3.059], [8.368, 14.771, 3.222], [4.495, 0.912, 3.114], [0.648, 0.191, 12.999], [13.323, 13.92, 9.573], [1.673, 14.316, 4.095], [4.797, 5.071, 7.88], [5.947, 7.398, 13.918], [5.645, 10.728, 10.235], [14.289, 6.486, 12.368], [8.16, 6.617, 10.746], [8.978, 11.971, 0.135], [3.115, 11.887, 3.61], [11.591, 3.321, 3.693], [1.468, 4.505, 2.569], [6.001, 12.1, 12.791], [6.321, 8.548, 7.721], [9.687, 9.146, 0.68], [13.226, 2.746, 0.292], [13.836, 11.589, 1.387], [8.144, 5.068, 13.24], [3.01, 9.939, 11.005], [2.336, 6.509, 6.915], [2.029, 9.352, 8.357], [11.407, 9.123, 12.125], [5.105, 0.594, 10.434], [14.175, 12.683, 4.918], [13.208, 5.787, 4.897], [7.009, 10.874, 3.642], [0.603, 10.444, 3.53], [2.203, 8.33, 1.131], [10.684, 3.136, 9.84], [0.68, 4.712, 14.285], [12.457, 11.292, 8.435]], "Te": [[5.817, 3.26, 12.039], [14.55, 12.499, 11.778], [0.973, 5.902, 9.522], [14.138, 0.831, 6.648], [14.071, 8.212, 6.25], [14.431, 6.63, 2.244], [13.735, 9.441, 10.405], [8.095, 8.96, 12.791], [10.194, 0.629, 8.564], [12.432, 14.232, 2.947], [9.732, 0.18, 0.499], [1.909, 2.967, 12.47], [10.212, 8.106, 8.316], [11.47, 11.813, 13.569], [5.869, 13.904, 1.291], [3.258, 2.022, 0.776], [1.011, 14.213, 0.943], [10.551, 6.786, 4.229], [12.042, 9.597, 2.545], [0.821, 11.926, 7.574], [4.528, 9.77, 14.817], [7.57, 14.15, 11.576], [12.126, 4.295, 7.338], [7.183, 3.55, 1.242], [3.941, 5.945, 2.383], [11.601, 5.974, 11.398], [4.894, 13.007, 8.638], [9.647, 2.683, 12.636], [6.541, 14.093, 5.505], [10.787, 12.694, 6.076], [1.284, 4.254, 5.471], [6.46, 6.546, 5.606], [13.364, 2.331, 10.784], [10.342, 6.092, 0.24], [7.651, 8.376, 2.466], [2.445, 6.903, 13.473], [12.73, 0.351, 13.813], [2.093, 1.301, 9.69], [0.343, 9.96, 14.239], [9.956, 11.433, 9.912], [3.511, 8.266, 4.643], [7.732, 4.184, 9.048]]}}, "structure_relaxed_by_dft": {"cubic_cell_side_angstrom": 15.099, "positions_angstrom": {"Sb": [[5.662, 3.397, 4.026], [7.642, 1.067, 14.295], [0.211, 3.011, 8.741], [11.513, 9.184, 5.953], [8.212, 13.08, 7.704], [6.942, 1.643, 7.519], [4.743, 4.019, 15.013], [3.804, 14.287, 12.597], [8.337, 10.436, 6.552], [2.448, 12.901, 10.397], [3.42, 12.535, 1.06], [10.522, 1.222, 4.845], [8.287, 3.087, 5.402], [14.184, 1.895, 2.815], [4.072, 4.918, 10.816], [13.145, 8.316, 14.595], [12.913, 6.766, 9.129], [11.148, 14.29, 10.939], [9.294, 5.552, 6.855], [10.81, 3.249, 0.92], [5.523, 7.328, 11.731], [2.004, 14.796, 6.875], [4.393, 2.77, 6.69], [4.181, 10.106, 7.053], [9.587, 12.555, 3.523], [8.418, 0.088, 3.139], [4.352, 0.854, 3.183], [0.591, 0.805, 12.296], [13.569, 13.883, 9.342], [1.477, 14.605, 4.041], [4.9, 5.391, 7.697], [6.273, 7.423, 14.54], [5.725, 10.739, 10.74], [14.462, 6.753, 12.555], [8.321, 6.722, 11.259], [9.233, 11.973, 14.961], [3.036, 12.215, 3.875], [11.886, 3.482, 3.576], [1.395, 4.642, 2.56], [5.84, 12.287, 13.233], [6.537, 8.694, 8.025], [10.233, 9.487, 1.21], [13.536, 2.782, 0.113], [14.312, 12.122, 1.214], [8.239, 4.854, 13.562], [2.965, 10.256, 11.402], [2.532, 6.766, 6.567], [1.998, 9.254, 8.877], [11.539, 9.343, 12.364], [5.603, 0.297, 10.633], [14.243, 13.025, 4.932], [13.409, 5.81, 5.005], [7.072, 11.176, 4.077], [0.497, 10.874, 3.5], [2.231, 8.461, 1.219], [10.531, 3.238, 9.929], [0.635, 5.086, 14.531], [12.509, 11.251, 8.551]], "Te": [[5.823, 2.811, 12.482], [14.947, 13.08, 11.707], [1.819, 6.497, 9.784], [14.673, 1.155, 6.663], [14.173, 8.295, 6.367], [14.55, 6.717, 2.377], [13.792, 9.696, 10.614], [8.28, 9.029, 13.289], [10.368, 0.749, 8.611], [12.692, 14.601, 2.861], [9.893, 14.809, 0.578], [2.12, 3.555, 12.675], [10.449, 8.037, 8.524], [11.718, 11.995, 13.607], [5.8, 14.146, 1.42], [3.057, 1.963, 0.897], [1.122, 14.068, 0.308], [10.762, 6.834, 4.394], [12.187, 10.282, 3.056], [0.882, 12.196, 7.412], [4.674, 9.719, 0.257], [7.766, 14.058, 12.045], [12.275, 4.305, 7.628], [7.173, 3.31, 1.272], [3.86, 6.065, 2.333], [11.826, 5.962, 11.715], [5.21, 12.896, 8.876], [9.839, 2.53, 12.884], [6.545, 14.543, 5.682], [10.656, 13.164, 6.102], [1.408, 4.395, 5.44], [6.76, 6.758, 5.851], [13.654, 2.134, 10.877], [10.36, 5.924, 0.192], [7.969, 8.799, 2.769], [2.437, 7.152, 13.844], [13.218, 0.32, 14.024], [2.323, 1.402, 9.823], [0.272, 10.134, 14.5], [10.077, 11.806, 9.946], [3.863, 8.502, 4.675], [7.929, 4.335, 9.325]]}}, "run_times": ["melt and quench on a learned NEP in LAMMPS, and an anneal on PET-MAD-S 1.6, 6 runs (100 atoms): 1,549 to 1,706 s each on 4 vCPUs (AMD EPYC).", "r²SCAN+rVV10 relaxation in VASP, 6 runs (100 atoms): 761 to 1,752 s each on 16 vCPUs (AMD EPYC).", "r²SCAN response to a field in VASP (100 atoms): 15,317 s on 16 vCPUs (AMD EPYC).", "r²SCAN+rVV10 force constants in VASP (100 atoms): 723 s on 16 vCPUs (AMD EPYC).", "r²SCAN+rVV10 elastic constants in VASP, 6 runs (100 atoms): 1,258 to 2,145 s each on 16 vCPUs (AMD EPYC).", "HSE06 levels in VASP, 4 runs (100 atoms): 147 to 256 s each on 16 vCPUs (AMD EPYC).", "r²SCAN optical spectrum in VASP, 4 runs (100 atoms): 473 to 1,103 s each on 16 vCPUs (AMD EPYC).", "r²SCAN response to a field in VASP, with no result, 3 runs: 87 to 118 s each on 16 vCPUs (AMD EPYC)."]}